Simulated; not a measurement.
{"material": "Hf₄CuSi₄ on AlGaAs₂(001)", "family": "metallic compounds on III–V and II–VI semiconductors", "design": {"semiconductor": "AlGaAs2", "face": "(001)", "contact": "Hf4CuSi4"}, "name": "Hf₄CuSi₄ on AlGaAs₂(001)", "semiconductor": "AlGaAs2", "semiconductor_face": "(001)", "contact": "Hf4CuSi4", "contact_structure": "relaxed from COD 7213544", "contact_space_group": "C2/m", "spin": "none, so any magnetic order is left out", "terminating_element": null, "segregated_element": null, "method": "Periodic cells of alternating semiconductor and contact, each with two interfaces and its own orientation of the contact, which takes the strain. The learned potential PET-MAD chose each cell's endings and arrangement. Our DFT code then relaxed all but the semiconductor's middle in r²SCAN (PAW, 480 eV). A barrier joins r²SCAN's Fermi level to the bulk's HSE06 band edges through the electrostatic potential in that middle, with spin–orbit coupling in the valence edge. It and the interface energy are means of the cell's two interfaces. The interface energy is against the bulk semiconductor and the strained contact, whose strain energy is the learned potential's, at the chemical potentials given, which are in the middle of any range that is left free, and against the pure element for any added atoms. That with no reservoir has each cell at the potentials that favour it least, of those that the two crystals allow with the difference between the two mixed elements held as given. A relaxation has settled once its forces are under 0.12 eV/Å and the next step promises under 0.03 eV, or once they are under 0.35 eV/Å and two steps have gained under 0.03 eV.", "check_against_measurements": {"summary": "This method failed its comparison with measurements on such contacts. Against 47 published barriers of cleanly laid contacts on III–V crystals, nearly all pure metals and two on an antimony-covered face, it was 0.30 eV off (root mean square), and 0.19 eV too low on average. The difference between two contacts on one crystal was 0.22 eV off, which is worse than the 0.17 eV of predicting none, though the difference between two semiconductors under one metal did beat that. These compounds, the ordered alloys and interface energies are unchecked. So these values are this method's, and aren't known to be a real contact's.", "properties": {}}, "notes": ["with one cell, the barrier is that of the arrangement found, and another search could give a different one", "arsenic's chemical potential is against its layers as r²SCAN relaxed them, which lie much further apart than in grey arsenic", "every interface is clean and at 0 K; the search lets the outer 3 to 4 Å of each crystal mix, which for a reactive metal can take up most or all of the contact, as that may be only 11 Å thick", "the search is short and can miss the lowest arrangement, and the barriers have no image lowering or band bending", "the k-mesh is shifted to leave out the zone's centre, so states at a band's very edge aren't sampled; a negative barrier means that the Fermi level lies in the band, and its size is rough", "VASP supplied the band edges' small steps from the k-mesh to the true extrema, and the spin–orbit shift", "the two mixed elements' chemical potentials differ as the energies of formation of AlAs and GaAs do, or as nearly as the contact allows", "AlGaAs₂ is an ordered crystal, which stands for the alloy with equal parts", "a parent compound's calculated gap is 0.2 to 0.4 eV too narrow, so this crystal's is probably narrower than the real alloy's"], "caution": "Some of these results are doubtful; see the notes after them.", "electron_barrier_eV": 0.8, "hole_barrier_eV": 0.94, "hse06_band_gap_eV": 1.74, "interface_energy_J_per_m2": 0.65, "interface_energy_with_no_reservoir_J_per_m2": 1.97, "values_are": "means over the cells", "cells_without_a_result": 0, "barrier_standard_error_eV": 0.2, "barrier_standard_error_is": "from the difference between a cell's two interfaces", "chemical_potentials_against_the_elements_eV": {"Al": -0.79, "Ga": -0.45, "As": -0.45, "Hf": -0.6, "Cu": -2.38, "Si": -0.6}, "cells": [{"contact_face": "(100)", "contact_strains_percent": [5.8, -5.4], "area_angstrom2": 96.7, "formula": "Al24As54Cu6Ga25Hf36Si25", "electron_barrier_eV": 0.8, "hole_barrier_eV": 0.94, "interface_energy_J_per_m2": 0.65, "rough_electron_barriers_at_the_semiconductors_upper_and_lower_faces_from_the_field_in_its_middle_eV": [1.0, 0.6], "k_mesh": [4, 4, 1], "largest_force_eV_per_angstrom": 0.119, "relaxation_settled": true, "thickest_mixed_layer_angstrom": 0.0, "contact_atoms": 67, "contact_atoms_over_3.6_angstrom_from_the_semiconductors": 43, "structure_from_the_learned_potential": {"lattice_angstrom": [[4.015, 8.029, 0.0], [-8.029, 8.029, 0.0], [0.753, -1.352, 36.12]], "species": ["Si", "Si", "Si", "Si", "Si", "Hf", "Hf", "Si", "Hf", "Hf", "Hf", "Hf", "Hf", "Hf", "Hf", "Hf", "Hf", "Hf", "As", "As", "As", "As", "As", "As", "Ga", "Al", "Al", "Al", "Al", "Al", "Al", "As", "As", "As", "As", "As", "As", "Ga", "Ga", "Ga", "Ga", "Ga", "Ga", "As", "As", "As", "As", "As", "As", "Al", "Al", "Al", "Al", "Al", "Al", "As", "As", "As", "As", "As", "As", "Ga", "Ga", "Ga", "Ga", "Ga", "Ga", "As", "As", "As", "As", "As", "As", "Al", "Al", "Al", "Al", "Al", "Al", "As", "As", "As", "As", "As", "As", "Ga", "Ga", "Ga", "Ga", "Ga", "Ga", "As", "As", "As", "As", "As", "As", "Al", "Al", "Al", "Al", "Al", "Al", "As", "As", "As", "As", "As", "As", "Ga", "Ga", "Ga", "Ga", "Ga", "Ga", "As", "As", "As", "As", "Hf", "As", "Si", "Hf", "As", "Hf", "Hf", "Hf", "Hf", "Hf", "Hf", "Hf", "Si", "Si", "Si", "Hf", "Hf", "Hf", "Si", "Si", "Si", "Cu", "Cu", "Cu", "Si", "Si", "Si", "Hf", "Hf", "Hf", "Si", "Si", "Si", "Hf", "Hf", "Hf", "Hf", "Hf", "Hf", "Si", "Si", "Si", "Hf", "Hf", "Hf", "Si", "Si", "Si", "Cu", "Cu", "Cu"], "cartesian_positions_angstrom": [[0.452, 1.635, -15.397], [-4.896, 6.96, -15.377], [-2.232, 4.321, -15.346], [-5.749, 11.087, -14.713], [-3.072, 8.376, -14.692], [2.357, 5.662, -14.682], [-0.236, 8.359, -14.658], [-0.416, 5.761, -14.661], [-2.934, 11.014, -14.625], [-5.566, 8.757, -13.546], [-0.206, 3.45, -13.488], [-2.877, 6.065, -13.382], [-2.479, 13.798, -13.365], [0.227, 11.172, -13.341], [2.952, 8.495, -13.338], [-2.23, 8.813, -12.223], [-5.166, 11.576, -12.177], [0.224, 6.203, -12.086], [3.097, 6.199, -12.086], [0.544, 8.84, -11.963], [-2.187, 11.549, -11.807], [0.705, 1.685, -11.736], [-4.8, 6.997, -11.644], [-1.929, 4.276, -11.516], [-4.446, 9.296, -10.788], [-2.182, 6.612, -10.251], [-2.131, 2.195, -10.175], [-1.885, 13.572, -9.969], [2.142, 5.333, -9.843], [-2.07, 9.708, -9.636], [-6.183, 10.722, -9.604], [-0.011, 6.104, -8.828], [-3.903, 14.025, -8.587], [-3.924, 5.944, -8.538], [0.034, 10.114, -8.518], [-0.221, 2.064, -8.515], [-4.115, 9.986, -8.271], [0.071, 8.023, -7.212], [-0.08, 4.122, -7.188], [-0.003, 0.01, -7.13], [-3.938, 4.024, -7.038], [-4.034, 7.898, -7.014], [-4.003, 12.136, -6.996], [-1.965, 12.046, -5.656], [-6.056, 8.017, -5.662], [1.945, 4.045, -5.708], [2.011, 8.01, -5.703], [-1.972, 4.037, -5.634], [-1.945, 8.003, -5.716], [-2.007, 10.037, -4.256], [-6.022, 6.022, -4.256], [-6.022, 10.037, -4.256], [2.007, 6.022, -4.256], [2.007, 10.037, -4.256], [-2.007, 6.022, -4.256], [0.0, 10.037, -2.844], [-4.015, 6.022, -2.844], [-4.015, 10.037, -2.844], [-4.015, 14.051, -2.844], [0.0, 2.007, -2.844], [0.0, 6.022, -2.844], [0.0, 12.044, -1.422], [-4.015, 8.029, -1.422], [-4.015, 12.044, -1.422], [0.0, 0.0, -1.422], [0.0, 4.015, -1.422], [0.0, 8.029, -1.422], [-2.007, 12.044, 0.0], [-6.022, 8.029, 0.0], [2.007, 4.015, 0.0], [2.007, 8.029, 0.0], [-2.007, 4.015, 0.0], [-2.007, 8.029, 0.0], [-2.007, 10.037, 1.411], [-6.022, 6.022, 1.411], [-6.022, 10.037, 1.411], [2.007, 6.022, 1.411], [2.007, 10.037, 1.411], [-2.007, 6.022, 1.411], [0.0, 10.037, 2.822], [-4.015, 6.022, 2.822], [-4.015, 10.037, 2.822], [-4.015, 14.051, 2.822], [0.0, 2.007, 2.822], [0.0, 6.022, 2.822], [0.0, 12.044, 4.245], [-4.015, 8.029, 4.245], [-4.015, 12.044, 4.245], [0.0, 0.0, 4.245], [0.0, 4.015, 4.245], [0.0, 8.029, 4.245], [-2.014, 12.0, 5.627], [-6.037, 8.093, 5.666], [2.01, 4.071, 5.662], [2.013, 8.102, 5.73], [-1.997, 3.899, 5.691], [-1.998, 7.984, 5.671], [-2.052, 14.041, 6.946], [-2.033, 5.92, 7.005], [2.079, 6.079, 7.073], [-1.952, 9.998, 7.061], [-6.063, 10.134, 7.099], [-1.964, 1.999, 7.315], [-4.004, 10.085, 8.376], [0.011, 5.913, 8.37], [-4.088, 5.846, 8.329], [-3.952, 14.13, 8.5], [-0.055, 10.101, 8.687], [0.119, 2.11, 8.803], [-4.523, 7.959, 9.425], [-0.334, 7.903, 9.664], [-3.524, 12.076, 9.792], [-7.05, 8.019, 9.794], [-0.97, 12.127, 9.975], [-0.139, 4.33, 10.245], [-2.542, 7.409, 10.876], [-5.225, 12.115, 11.675], [-2.5, 9.783, 11.816], [0.333, 7.059, 11.87], [0.534, 2.394, 12.252], [-7.687, 7.736, 12.25], [-4.872, 5.112, 12.272], [-2.04, 5.091, 12.301], [-2.223, 2.455, 12.298], [-4.855, 7.744, 12.316], [-3.374, 13.42, 13.448], [-0.651, 10.809, 13.509], [1.142, 5.186, 13.544], [1.999, 8.207, 13.551], [-4.325, 10.484, 13.619], [-1.59, 7.892, 13.628], [1.254, 2.879, 14.809], [-1.371, 5.562, 14.834], [-4.063, 8.202, 14.847], [-4.178, 5.599, 14.834], [-6.857, 8.301, 14.838], [-1.492, 2.962, 14.888], [-4.922, 12.312, 15.498], [0.451, 6.96, 15.514], [-2.244, 9.642, 15.538], [0.205, 9.164, 15.792], [-2.491, 11.837, 15.777], [2.879, 6.493, 15.75], [-0.069, 11.352, 16.192], [-2.752, 14.023, 16.15], [2.621, 8.683, 16.203], [-2.124, 7.358, 16.877], [-4.819, 10.032, 16.863], [0.552, 4.688, 16.863], [-2.285, 4.744, 16.894], [-4.967, 7.402, 16.886], [0.398, 2.067, 16.89], [-4.799, 5.086, 18.105], [-7.467, 7.767, 18.092], [-2.113, 2.427, 18.117], [1.089, 7.509, 18.18], [-1.594, 10.174, 18.18], [-4.273, 12.858, 18.16], [-1.414, 7.866, 19.405], [-4.106, 10.538, 19.38], [1.248, 5.198, 19.397], [-1.573, 5.241, 19.418], [-4.243, 7.906, 19.404], [1.084, 2.582, 19.412], [0.385, 9.274, 20.101], [-2.318, 11.936, 20.091], [3.054, 6.602, 20.092], [0.082, 11.44, 20.547], [-2.586, 14.125, 20.513], [2.794, 8.791, 20.526]]}, "structure_relaxed_in_r2scan": {"lattice_angstrom": [[4.015, 8.029, 0.0], [-8.029, 8.029, 0.0], [0.787, -1.344, 36.089]], "species": ["Si", "Si", "Si", "Si", "Si", "Hf", "Hf", "Si", "Hf", "Hf", "Hf", "Hf", "Hf", "Hf", "Hf", "Hf", "Hf", "Hf", "As", "As", "As", "As", "As", "As", "Ga", "Al", "Al", "Al", "Al", "Al", "Al", "As", "As", "As", "As", "As", "As", "Ga", "Ga", "Ga", "Ga", "Ga", "Ga", "As", "As", "As", "As", "As", "As", "Al", "Al", "Al", "Al", "Al", "Al", "As", "As", "As", "As", "As", "As", "Ga", "Ga", "Ga", "Ga", "Ga", "Ga", "As", "As", "As", "As", "As", "As", "Al", "Al", "Al", "Al", "Al", "Al", "As", "As", "As", "As", "As", "As", "Ga", "Ga", "Ga", "Ga", "Ga", "Ga", "As", "As", "As", "As", "As", "As", "Al", "Al", "Al", "Al", "Al", "Al", "As", "As", "As", "As", "As", "As", "Ga", "Ga", "Ga", "Ga", "Ga", "Ga", "As", "As", "As", "As", "Hf", "As", "Si", "Hf", "As", "Hf", "Hf", "Hf", "Hf", "Hf", "Hf", "Hf", "Si", "Si", "Si", "Hf", "Hf", "Hf", "Si", "Si", "Si", "Cu", "Cu", "Cu", "Si", "Si", "Si", "Hf", "Hf", "Hf", "Si", "Si", "Si", "Hf", "Hf", "Hf", "Hf", "Hf", "Hf", "Si", "Si", "Si", "Hf", "Hf", "Hf", "Si", "Si", "Si", "Cu", "Cu", "Cu"], "cartesian_positions_angstrom": [[0.438, 1.653, -15.369], [-4.901, 6.98, -15.356], [-2.229, 4.339, -15.328], [-5.757, 11.086, -14.71], [-3.075, 8.386, -14.686], [2.376, 5.658, -14.662], [-0.224, 8.353, -14.64], [-0.402, 5.758, -14.644], [-2.908, 11.004, -14.599], [-5.579, 8.767, -13.544], [-0.199, 3.466, -13.46], [-2.867, 6.08, -13.371], [-2.48, 13.82, -13.341], [0.237, 11.173, -13.334], [2.976, 8.493, -13.308], [-2.218, 8.819, -12.237], [-5.2, 11.577, -12.192], [0.22, 6.209, -12.066], [3.103, 6.2, -12.054], [0.545, 8.852, -11.961], [-2.177, 11.547, -11.804], [0.708, 1.667, -11.704], [-4.778, 7.01, -11.629], [-1.949, 4.275, -11.493], [-4.475, 9.314, -10.84], [-2.184, 6.554, -10.268], [-2.114, 2.176, -10.225], [-1.918, 13.565, -10.018], [2.162, 5.309, -9.832], [-2.092, 9.782, -9.66], [-6.182, 10.721, -9.592], [-0.012, 6.082, -8.81], [-3.898, 14.011, -8.559], [-3.942, 5.939, -8.552], [0.048, 10.098, -8.53], [-0.227, 2.053, -8.509], [-4.106, 10.009, -8.243], [0.07, 8.014, -7.213], [-0.096, 4.11, -7.179], [0.004, 0.006, -7.132], [-3.936, 4.013, -7.056], [-4.037, 7.9, -7.019], [-3.992, 12.128, -6.972], [-1.947, 12.047, -5.645], [-6.056, 8.017, -5.657], [1.941, 4.042, -5.7], [2.015, 8.012, -5.7], [-1.986, 4.035, -5.625], [-1.948, 8.0, -5.713], [-2.007, 10.037, -4.256], [-6.022, 6.022, -4.256], [-6.022, 10.037, -4.256], [2.007, 6.022, -4.256], [2.007, 10.037, -4.256], [-2.007, 6.022, -4.256], [0.0, 10.037, -2.844], [-4.015, 6.022, -2.844], [-4.015, 10.037, -2.844], [-4.015, 14.051, -2.844], [0.0, 2.007, -2.844], [0.0, 6.022, -2.844], [0.0, 12.044, -1.422], [-4.015, 8.029, -1.422], [-4.015, 12.044, -1.422], [0.0, 0.0, -1.422], [0.0, 4.015, -1.422], [0.0, 8.029, -1.422], [-2.007, 12.044, 0.0], [-6.022, 8.029, 0.0], [2.007, 4.015, 0.0], [2.007, 8.029, 0.0], [-2.007, 4.015, 0.0], [-2.007, 8.029, 0.0], [-2.007, 10.037, 1.411], [-6.022, 6.022, 1.411], [-6.022, 10.037, 1.411], [2.007, 6.022, 1.411], [2.007, 10.037, 1.411], [-2.007, 6.022, 1.411], [0.0, 10.037, 2.822], [-4.015, 6.022, 2.822], [-4.015, 10.037, 2.822], [-4.015, 14.051, 2.822], [0.0, 2.007, 2.822], [0.0, 6.022, 2.822], [0.0, 12.044, 4.245], [-4.015, 8.029, 4.245], [-4.015, 12.044, 4.245], [0.0, 0.0, 4.245], [0.0, 4.015, 4.245], [0.0, 8.029, 4.245], [-2.017, 11.99, 5.618], [-6.04, 8.079, 5.652], [2.008, 4.065, 5.653], [2.012, 8.097, 5.716], [-1.999, 3.899, 5.681], [-1.996, 7.972, 5.664], [-2.06, 14.03, 6.951], [-2.042, 5.912, 7.022], [2.067, 6.076, 7.074], [-1.959, 9.987, 7.06], [-6.073, 10.117, 7.087], [-1.964, 1.994, 7.308], [-4.019, 10.041, 8.356], [0.009, 5.914, 8.38], [-4.1, 5.816, 8.328], [-3.963, 14.112, 8.502], [-0.058, 10.114, 8.673], [0.118, 2.096, 8.78], [-4.514, 7.924, 9.451], [-0.384, 7.926, 9.664], [-3.553, 12.012, 9.777], [-7.055, 7.999, 9.81], [-1.033, 12.105, 10.003], [0.002, 4.336, 10.285], [-2.525, 7.347, 10.879], [-5.26, 12.118, 11.646], [-2.476, 9.903, 11.807], [0.357, 7.079, 11.835], [0.512, 2.392, 12.298], [-7.688, 7.738, 12.259], [-4.881, 5.162, 12.25], [-2.044, 5.084, 12.322], [-2.243, 2.454, 12.282], [-4.845, 7.777, 12.318], [-3.365, 13.412, 13.427], [-0.669, 10.858, 13.504], [1.106, 5.188, 13.534], [1.953, 8.226, 13.536], [-4.331, 10.5, 13.629], [-1.616, 7.92, 13.606], [1.265, 2.896, 14.815], [-1.383, 5.589, 14.824], [-4.07, 8.217, 14.837], [-4.202, 5.617, 14.842], [-6.869, 8.313, 14.847], [-1.507, 2.983, 14.893], [-4.916, 12.314, 15.498], [0.445, 6.964, 15.502], [-2.243, 9.642, 15.532], [0.204, 9.179, 15.784], [-2.474, 11.85, 15.774], [2.876, 6.506, 15.72], [-0.049, 11.38, 16.199], [-2.752, 14.043, 16.155], [2.631, 8.706, 16.201], [-2.112, 7.374, 16.86], [-4.806, 10.043, 16.849], [0.566, 4.702, 16.84], [-2.269, 4.761, 16.908], [-4.957, 7.416, 16.893], [0.41, 2.085, 16.904], [-4.797, 5.106, 18.106], [-7.478, 7.789, 18.085], [-2.118, 2.44, 18.11], [1.122, 7.515, 18.164], [-1.552, 10.182, 18.168], [-4.234, 12.868, 18.16], [-1.4, 7.877, 19.369], [-4.084, 10.546, 19.346], [1.277, 5.204, 19.366], [-1.545, 5.255, 19.417], [-4.242, 7.922, 19.393], [1.101, 2.594, 19.406], [0.406, 9.271, 20.09], [-2.287, 11.936, 20.092], [3.077, 6.61, 20.086], [0.123, 11.451, 20.547], [-2.566, 14.137, 20.489], [2.812, 8.806, 20.516]]}}], "notes_on_the_results": {"notes": ["in cell 1 the two interfaces together are rich in the semiconductor's anions, as the search could choose among a face's endings and add atoms; a real contact with fewer to draw on could have another barrier", "the search could add or remove atoms at the chemical potentials given, as if from a reservoir, and the interface energy includes what that gained; had the two crystals been their only source, with pure elements left over or the alloy's proportions shifted, the same cells would give 1.97 J/m², or less if those elements reacted in turn", "along (001) this ordered alloy is a stack of pure planes, and the search tried only three of each face's four endings, so which parent compound's layer meets the contact, and a surplus of up to a plane, may come from that limit or from only a slight preference"]}, "run_times": ["structure search with the learned potential PET-MAD (170 atoms): 918 s on 16 vCPUs (AMD EPYC).", "r²SCAN relaxation in our DFT code (170 atoms): 297 s on 16 vCPUs (AMD EPYC).", "r²SCAN single point in our DFT code (170 atoms): 1,995 s on 60 vCPUs (Intel Xeon)."]}